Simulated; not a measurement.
{"formula": "Ba3Te2O9", "space_group": "R-3c", "property": "Bader charges", "method": {"name": "r²SCAN, with Bader's analysis of the density", "program": "our DFT code", "known_error": "In our tests on over 100 crystals, our DFT code's and VASP's mean charges of an element differed by 0.01 e in the median, and by about 0.3 e at most, in perchlorates, where our DFT code's match a calculation with all the electrons."}, "notes": ["A Bader charge is not an oxidation state: in a salt it's usually smaller, and in an alloy it also counts how the atoms share the space.", "Our own script averages the atoms' charges, and gives any maximum of the density on a bond between two like atoms of a non-metal or metalloid to those atoms.", "The values leave out spin–orbit coupling.", "The remaining notes are on the crystal's structure and ground state.", "The gap in r²SCAN is typically 20 to 30% too narrow, by our tests."], "values": {"mean_charges_e": {"Ba": 1.65, "Te": 3.28, "O": -1.28}, "mean_basin_volumes_Å3": {"Ba": 23.2, "Te": 9.0, "O": 14.1}}, "structure": {"cell": {"a": 10.184, "c": 14.294}, "sites": [["Ba", "18e", 0.3389, 0, 0.25], ["Te", "12c", 0, 0, 0.1489], ["O", "18e", 0.8571, 0, 0.25], ["O", "36f", 0.0024, 0.1664, 0.4072]], "relaxed_in": "r²SCAN", "starting_structure": "a calculated one from the Alexandria database"}, "ground_state": {"method": "r²SCAN", "program": "our DFT code", "energy_above_hull_meV_per_atom": 7, "magnetic_order": "none"}, "notes_on_the_results": {"notes": ["The remaining notes are on the crystal's structure and ground state.", "The crystal lies 7 meV per atom above another structure of this formula, a measured one (COD 1524605) in space group P6_3/mmc."]}, "run_times": {"this_property": ["Our DFT code, r²SCAN single point with Bader charges (28 atoms, 108 k-points): 15 s on 16 vCPUs (AMD EPYC)."]}}